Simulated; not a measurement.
{"step": "CH3CH2OH* → CH3CH2O* + H*", "covered_by": "F*, 12 in the cell, or 10.7 a nm²", "face": "Mo(110)", "about": "Part of a network of reactions for the thermal atomic layer deposition of Mo on itself. The slab was cut from the crystal at rev-vdW-DF2's lattice (a = 3.149 Å), and is 6.7 Å thick, with its lowest 50% of atoms held. In rev-vdW-DF2's tests of this slab with Cl, CO and an adatom, a finer k-mesh than the energies' moved an energy of adsorption by up to 0.03 eV (1.5%), a wider cell (where the site was the same) by 0.02 eV (0.8%), and more held layers by 0.02 eV (0.9%), where the percentages are of those energies' mean size. ", "method": "Plane-wave PAW DFT in our DFT code. rev-vdW-DF2 made the structures and vibrations, from starts that learned potentials proposed, and r²SCAN+rVV10, optB88-vdW and RPBE are single points on those structures. optB88-vdW is close kin to rev-vdW-DF2, so their agreement shows little. RPBE has no dispersion, so it binds large fragments too weakly, to the slab and to each other. A star marks what is adsorbed. Energies are electronic, with no zero-point energy unless they say so. PET-MAD ran with D3 dispersion. The slab is Mo64, with its lowest 32 atoms held, in a cell of 1.12 nm² by 25 Å, with a dipole correction. Its k-mesh is 2×2 shifted for structures and 3×3 for energies, which are extrapolated from a Gaussian smearing of 0.2 eV. Each energy had a search for lower electronic states. rev-vdW-DF2's also tested for a magnet, and the other methods have spin only where it found one. In a bond or a structure the slab's atoms are marked (s) and the layer's (l), and z is from the slab's highest atom under the layer alone. Atoms count as bonded within 1.22 times the sum of their covalent radii plus 0.1 Å, and hollows of different stacking aren't told apart. Wavenumbers are with the slab held still, so by the reduced mass the stretch of a bond to one of its atoms is too low, by up to about half where that atom is much the lighter. The layer is held still too, so the stretch of a heavy atom's bond to one of its light atoms can be several times too low. The layer's copies are spectators, and whatever the equation names is added to them. Every structure has that same count, which stay whole on the slab but are arranged anew, and its energy is taken against the layer alone, as its own search arranged it, which needn't be the lowest way. What is added can squeeze the spectators into the rest of a small cell, which can cost more than on a wide face at this coverage. Only a metal atom that is added, bare or in a complex, may bond to spectators, and not if one of its ligands is their like. Any other bond to one counts as another species, and so as another step. Whether such a layer would form, or last at a process's temperature, isn't tested here. Each reactant and product is at its lowest found, in a cell of its own with the whole layer.", "the_layer_alone_in_rev-vdW-DF2": {"copies_by_their_bonds": {"F to 3 Mo": 8, "F to 2 Mo": 4}}, "search": "The learned potential PET-MAD began 18 scans and 40 guesses with the bonds half made, tried tops in 64 further arrangements of the spectators, and refined the lowest. DFT tried 3 of its lowest paths, and a lower one may exist. Moves between sites, of the spectators too, are taken to be faster than the step.", "known_errors": ["Against 15 barriers of small molecules on Ru, Rh, Ir and NiAl, derived from measurements (three are those of functionals that match molecular beams, one of them RPBE), the mean absolute error was 0.41 eV (46% of the mean size) in rev-vdW-DF2, 0.50 (55%) in r²SCAN+rVV10, 0.35 (39%) in optB88-vdW and 0.16 (18%) in RPBE. On average rev-vdW-DF2 put the 7 from the gas 0.56 eV (77%) too low, the 5 splittings on the surface 0.29 eV (31%) too low and the 3 recombinations 0.28 eV (22%) too high. In rev-vdW-DF2, 29 differences between them of over 0.2 eV (0.87 on average) were 58% off, and 86% had the right sign. So rev-vdW-DF2 missed our pass mark (0.2 eV and 25%, with differences under 50% off and 85% right in sign). RPBE met it. Trends between faces are barely tested. No measured case had a halogen, a precursor or a large ligand, or was on Mo or a silicide.", "That check is of clean faces. Among spectators only two values were checked, water's binding among O on Ru and CO's barrier to burning among O on Rh (with 0.44 of a layer, against the measured 0.5), and the mean absolute error was 0.18 eV (20% of the mean size) in rev-vdW-DF2, 0.33 (37%) in r²SCAN+rVV10, 0.18 (21%) in optB88-vdW and 0.27 (30%) in RPBE. These are too few for a pass.", "A lower arrangement may exist. A fragment that is no step's reactant has seldom had such a start.", "Of 161 random states and tops on covered faces, a search twice as long from another seed found one lower by over 0.1 eV for 29 (18%), by 1.12 eV at most, and only a higher one for 25. It found one for 1 of the 2 that had none.", "In 14 random cases with no spin in the narrower cells, VASP's r²SCAN+rVV10 gave the saddles' heights over their two ends within 0.008 eV of this program's on average (1.0% of their mean size), and 0.04 eV at worst."], "outcome": "The top is a saddle that was converged on DFT's forces, with a negative curvature along its mode. DFT relaxations from its two sides gave the structures before and after it. Those could stop at 0.05 eV/Å, so either may be a shelf and no true minimum.", "top_above_the_reactants_eV": {"covered": {"rev-vdW-DF2": 0.82, "r²SCAN+rVV10": 0.76, "optB88-vdW": 0.89, "RPBE": 0.96, "range": "0.20 eV, 23% of their mean size (0.13 eV without RPBE)"}, "clean": {"rev-vdW-DF2": 0.24, "r²SCAN+rVV10": 0.26, "optB88-vdW": 0.26, "RPBE": 0.29}}, "top_above_the_free_molecule_eV": {"covered": {"rev-vdW-DF2": -0.45, "r²SCAN+rVV10": -0.55, "optB88-vdW": -0.48, "RPBE": 0.5, "range": "1.05 eV, 212% of their mean size (0.10 eV without RPBE)", "signs": "differ, but only by RPBE's"}, "clean": {"rev-vdW-DF2": -0.69, "r²SCAN+rVV10": -0.82, "optB88-vdW": -0.7, "RPBE": 0.15}}, "top_above_the_products_eV": {"covered": {"rev-vdW-DF2": 1.89, "r²SCAN+rVV10": 2.0, "optB88-vdW": 1.95, "RPBE": 1.79, "range": "0.21 eV, 11% of their mean size (0.11 eV without RPBE)"}, "clean": {"rev-vdW-DF2": 1.84, "r²SCAN+rVV10": 1.98, "optB88-vdW": 1.89, "RPBE": 1.69}}, "reaction_energy_eV": {"covered": {"rev-vdW-DF2": -1.08, "r²SCAN+rVV10": -1.24, "optB88-vdW": -1.05, "RPBE": -0.83, "range": "0.41 eV, 39% of their mean size (0.19 eV without RPBE)", "signs": "agree"}, "clean": {"rev-vdW-DF2": -1.61, "r²SCAN+rVV10": -1.72, "optB88-vdW": -1.63, "RPBE": -1.41}}, "rise_of_the_top_from_the_clean_face_eV": {"rev-vdW-DF2": 0.24, "r²SCAN+rVV10": 0.27, "optB88-vdW": 0.22, "RPBE": 0.35, "range": "0.13 eV, 48% of their mean size (0.05 eV without RPBE)", "signs": "agree"}, "rates": {"about": "By transition-state theory, at kT/h over the highest in free energy of the top and the two sides, with no tunnelling, diffusion or count of equivalent paths. Where two fragments meet, a constant is per site, and is to be multiplied by both coverages. The adsorbate's atoms vibrate harmonically on a rigid slab, with imaginary modes and those under 50 cm⁻¹ raised to that, which understates the entropy of what is loosely bound. They leave out the layer's own vibrations and the entropy of its arrangements.", "°C": [200, 300, 400], "forward": {"rev-vdW-DF2_zero_point_change_to_the_top_eV": -0.2, "rev-vdW-DF2_prefactor_over_the_top_at_300_°C_per_s": "1.4e+13", "log10_rate_constant_per_s": {"rev-vdW-DF2": [6.5, 7.7, 8.6], "r²SCAN+rVV10": [7.1, 8.2, 9.0], "optB88-vdW": [5.7, 7.1, 8.0], "RPBE": [5.0, 6.5, 7.5], "range": [2.1, 1.7, 1.5], "range_without_RPBE": [1.4, 1.1, 1.0]}}, "backward": {"rev-vdW-DF2_zero_point_change_to_the_top_eV": -0.07, "rev-vdW-DF2_prefactor_over_the_top_at_300_°C_per_s": "4.7e+13", "log10_rate_constant_per_s": {"rev-vdW-DF2": [-5.8, -2.3, 0.1], "r²SCAN+rVV10": [-6.9, -3.3, -0.7], "optB88-vdW": [-6.4, -2.8, -0.3], "RPBE": [-4.7, -1.4, 0.9], "range": [2.2, 1.9, 1.6], "range_without_RPBE": [1.1, 1.0, 0.8]}}, "from_the_gas": {"about": "Of an ideal gas that is trapped at every collision, and then either leaves or takes this step, on 15 sites a nm². It assumes a free way to where the path begins, which may be a ready hole in the layer, so the real chance may be orders of magnitude lower.", "collisions_per_site_and_s_at_10_Pa": [12000.0, 11000.0, 10000.0], "log10_chance_per_collision_if_the_way_in_is_free": {"rev-vdW-DF2": [0.0, -0.1, -0.2], "r²SCAN+rVV10": [0.0, 0.0, 0.0], "optB88-vdW": [0.0, 0.0, -0.1], "RPBE": [-8.3, -7.5, -6.9], "range": [8.3, 7.5, 6.9], "range_without_RPBE": [0.0, 0.1, 0.2]}}}, "in_rev-vdW-DF2": {"apart": {"CH3CH2OH*": "O to 2 Mo", "CH3CH2O*": "O to 3 Mo", "H*": "H to 3 Mo"}, "along_the_path": {"before": {"eV_against_the_top_on_the_structures_mesh": -0.35, "parting_O8–H9_Å": 0.98, "bonded": "O to 1 Mo"}, "top": {"eV_against_the_top_on_the_structures_mesh": 0.0, "parting_O8–H9_Å": 1.22, "bonded": "O to 2 Mo; H to 1 Mo"}, "after": {"eV_against_the_top_on_the_structures_mesh": -1.71, "parting_O8–H9_Å": 2.66, "bonded": "O to 3 Mo; H to 3 Mo"}}, "at_the_top": {"bonds_to_the_slab_Å": {"O8–Mo(s)": [2.22, 2.23], "H9–Mo(s)": [2.14]}, "own_bonds_Å": {"C1–H2": 1.1, "C1–H3": 1.1, "C1–H4": 1.1, "C1–C5": 1.51, "C5–H6": 1.1, "C5–H7": 1.1, "C5–O8": 1.47, "O8–H9": 1.22}, "bader_charge_e": -0.24, "bader_charges_e": {"C1": 0.03, "H2": 0.02, "H3": 0.03, "H4": 0.02, "C5": 0.41, "H6": 0.06, "H7": 0.05, "O8": -1.06, "H9": 0.2}, "work_function_eV": {"the_layer_alone": 5.59, "with_it": 4.92}, "wavenumbers_cm-1": "1263i 36 71 79 197 211 273 339 490 767 789 830 972 1075 1126 1247 1278 1358 1369 1437 1439 1457 2948 2974 3013 3023 3038", "to_the_nearest_spectators_Å": ["H6–F(l) 2.41", "O8–F(l) 2.83", "O8–F(l) 2.88"], "structure_Å": "C1 0.00 0.00 3.90; H2 0.02 -0.33 4.95; H3 -1.04 -0.08 3.54; H4 0.31 1.05 3.86; C5 0.93 -0.88 3.09; H6 0.63 -1.93 3.09; H7 1.98 -0.79 3.42; O8 0.92 -0.44 1.68; H9 0.38 0.62 1.41; Mo(s) -0.44 -0.73 -0.04; Mo(s) 2.23 -0.72 -0.11; F(l) 1.79 -3.50 1.68; F(l) 2.95 1.54 1.55; F(l) 3.58 -1.49 1.33"}}, "doubts": ["The barrier to getting through the layer from the gas has no estimate here, and may be what limits this step."], "run_times": ["a search for a fragment's layers with the learned potential PET-MAD (90 atoms): 5,253 s on 16 vCPUs (AMD EPYC).", "anneals by molecular dynamics, and relaxations with a learned potential, and not DFT (76 atoms): 202 s on one shared H100.", "relaxations with a learned potential, and not DFT (76 atoms): 2 s on one shared H100.", "rev-vdW-DF2 relaxation of a slab in our DFT code, 5 runs (76 atoms): 44 to 179 s each on 16 vCPUs (AMD EPYC).", "rev-vdW-DF2 single point on a slab in our DFT code, with a search for lower electronic states, 4 runs (76 to 85 atoms): 30 to 426 s each on 16 vCPUs (AMD EPYC, Intel Xeon).", "a search for a fragment's poses with the learned potential PET-MAD (73 atoms): 307 s on 16 vCPUs (AMD EPYC).", "a search for a step's saddles with the learned potential PET-MAD, 2 runs (73 to 85 atoms): 911 to 1,442 s each on 16 vCPUs (AMD EPYC).", "a search for a fragment's poses among spectators with the learned potential PET-MAD (85 atoms): 316 s on 16 vCPUs (AMD EPYC).", "rev-vdW-DF2 search for a saddle and its ends in our DFT code, with the learned potential PET-MAD choosing the steps (85 atoms): 2,323 s on 16 vCPUs (Intel Xeon).", "r²SCAN+rVV10 single point on a slab in our DFT code, with a search for lower electronic states, 2 runs (76 to 85 atoms): 131 to 245 s each on 16 vCPUs (AMD EPYC).", "optB88-vdW single point on a slab in our DFT code, with a search for lower electronic states, 2 runs (76 to 85 atoms): 52 to 84 s each on 16 vCPUs (AMD EPYC).", "RPBE single point on a slab in our DFT code, with a search for lower electronic states, 2 runs (76 to 85 atoms): 64 to 70 s each on 16 vCPUs (AMD EPYC).", "rev-vdW-DF2 force constants of an adsorbate by finite differences in our DFT code, 2 runs (85 atoms): 841 to 1,110 s each on 16 vCPUs (Intel Xeon)."]}